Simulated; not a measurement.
{"formula": "CoC2O4·4H2O", "space_group": "P-1", "property": "relaxed structure and formation energy", "method": {"name": "r²SCAN+U+rVV10 (U = 2.3 eV on Co)", "program": "dft", "known_error": "On molecular and organic crystals with hydrogen in our tests, none with a Hubbard U, it put 14 formation energies 0.1 eV per atom below their measured enthalpies, and made volumes 5% too small, on average. Its competing phases and elements may have used one too. Put on one zero, their energies agreed within 0.13 meV per atom in nine of ten, but about one magnetic run in fifty ended in another state."}, "notes": ["The hull is built from a list of measured and predicted phases of these elements, in the same method. Most of those were relaxed by a learned potential and then loosely by DFT, which in a few left the potential's cell as it was.", "The energies of the metals with a U, and of O₂, F₂ and Cl₂, each have a shift that is fitted to measured formation enthalpies.", "The formation energy leaves out zero-point energy, which matters with so much hydrogen.", "A label such as Co1 counts that element's sites, in the structure's order.", "The formation energy is relative to Co's fitted energy, H₂ molecules, graphite and O₂'s fitted energy.", "Our list of phases has no other structure of this formula, so none was compared.", "Its gap is called direct or indirect in the zone of the magnetic cell, which is twice as large as the crystal's primitive cell and folds its bands.", "In our tests on oxides, the gap in r²SCAN with a U missed measured ones by 0.5 eV on average, and was about as often too wide as too narrow.", "r²SCAN+U+rVV10 can choose the wrong magnetic order, or give one to a crystal that really has none."], "caution": "Some of these results are doubtful; see the notes after them.", "structure": {"cell": {"a": 5.989, "b": 8.63, "c": 10.998, "alpha": 68.26, "beta": 80.62, "gamma": 72.47}, "sites": [["Co", "1a", 0, 0, 0], ["Co", "2i", 0.0158, 0.3549, 0.3162], ["H", "2i", 0.2329, 0.5589, 0.1293], ["H", "2i", 0.3153, 0.8207, 0.601], ["H", "2i", 0.3035, 0.7785, 0.2826], ["H", "2i", 0.3135, 0.4023, 0.933], ["H", "2i", 0.3108, 0.0516, 0.8001], ["H", "2i", 0.3072, 0.0952, 0.5898], ["H", "2i", 0.3326, 0.5242, 0.2622], ["H", "2i", 0.3159, 0.7238, 0.4996], ["H", "2i", 0.3448, 0.1427, 0.9002], ["H", "2i", 0.4627, 0.3552, 0.6591], ["H", "2i", 0.4701, 0.7457, -0.0019], ["H", "2i", 0.4695, 0.0432, 0.3402], ["C", "2i", 0.061, 0.735, 0.8927], ["C", "2i", 0.0913, 0.4185, 0.5385], ["C", "2i", 0.1058, 0.1025, 0.1964], ["O", "2i", 0.1158, 0.6027, 0.8611], ["O", "2i", 0.1309, 0.7475, 0.9898], ["O", "2i", 0.1512, 0.4152, 0.6435], ["O", "2i", 0.1579, 0.9679, 0.1675], ["O", "2i", 0.1667, 0.3005, 0.4896], ["O", "2i", 0.1752, 0.1169, 0.2926], ["O", "2i", 0.2761, 0.7247, 0.5894], ["O", "2i", 0.2845, 0.4675, 0.2122], ["O", "2i", 0.2917, 0.0503, 0.8902], ["O", "2i", 0.3612, 0.9799, 0.6553], ["O", "2i", 0.3665, 0.6675, 0.3513], ["O", "2i", 0.3814, 0.2774, 0.9663]], "relaxed_in": "r²SCAN+U+rVV10 (U = 2.3 eV on Co)", "before_relaxation": {"source": "a calculated one from the Materials Project", "space_group": "P-1", "cell": {"a": 6.262, "b": 8.748, "c": 11.123, "alpha": 71.16, "beta": 84.1, "gamma": 71.7}, "sites": [["Co", "1a", 0, 0, 0], ["Co", "2i", 0.0152, 0.3518, 0.3204], ["H", "2i", 0.2184, 0.5393, 0.1351], ["H", "2i", 0.2894, 0.8331, 0.604], ["H", "2i", 0.2964, 0.7771, 0.2889], ["H", "2i", 0.2974, 0.4011, 0.9292], ["H", "2i", 0.2985, 0.0443, 0.8087], ["H", "2i", 0.3009, 0.1018, 0.5962], ["H", "2i", 0.3082, 0.5286, 0.2654], ["H", "2i", 0.3084, 0.7193, 0.5096], ["H", "2i", 0.33, 0.1403, 0.91], ["H", "2i", 0.4726, 0.3614, 0.6588], ["H", "2i", 0.474, 0.7302, 0.0056], ["H", "2i", 0.4807, 0.0433, 0.3364], ["C", "2i", 0.0656, 0.7324, 0.8904], ["C", "2i", 0.094, 0.4243, 0.5384], ["C", "2i", 0.104, 0.1106, 0.1967], ["O", "2i", 0.1212, 0.5998, 0.8571], ["O", "2i", 0.1366, 0.7468, 0.988], ["O", "2i", 0.1561, 0.4327, 0.6406], ["O", "2i", 0.1586, 0.9737, 0.1696], ["O", "2i", 0.1741, 0.3014, 0.4935], ["O", "2i", 0.1767, 0.1304, 0.292], ["O", "2i", 0.2488, 0.7388, 0.5907], ["O", "2i", 0.2664, 0.4609, 0.2205], ["O", "2i", 0.2666, 0.0559, 0.8948], ["O", "2i", 0.3536, 0.988, 0.6601], ["O", "2i", 0.3626, 0.6646, 0.3516], ["O", "2i", 0.3772, 0.2793, 0.9678]]}}, "values": {"formation_energy_eV_per_atom": -1.165, "energy_above_hull_meV_per_atom": 29, "band_gap_eV": 3.37, "gap_is_direct": true, "least_direct_gap_eV": 3.37, "density_g_per_cm3": 2.17, "volume_Å3_per_atom": 8.82, "magnetic_order": "antiferromagnetic", "kind_of_order_is_decided_in_this_method": true, "net_moment_μB_per_formula_unit": 0.0, "dimensions_of_bonding": 1, "is_polar": false, "nearest_neighbours_Å": {"H–O": 0.97, "C–O": 1.25, "Co–O": 2.02}, "neighbours": {"Co1 and Co2": "6 O at 2.02 to 2.12 Å [CoO₆ octahedron, angles 80 to 104°]", "H1, H2, H4, H5, H7, H8, H10 and H12": "1 O at 0.98 Å, facing 1 O at 1.75 to 1.91 Å (O–H···O 160 to 172°)", "H3, H6 and H9": "1 O at 0.98 to 0.99 Å, facing 1 O at 1.66 to 1.74 Å (O–H···O 160 to 173°)", "H11": "1 O at 0.97 Å, facing 1 O at 2.04 Å (O–H···O 160°)", "C1, C2 and C3": "2 O at 1.25 to 1.26 Å (126° apart) and 1 C at 1.54 Å", "O1, O2, O3, O4, O5 and O6": "1 C at 1.25 to 1.26 Å and 1 Co at 2.08 to 2.12 Å (C–O–Co 112 to 114°)", "O7, O8 and O9": "2 H at 0.98 to 0.99 Å (105 to 113° apart) and 1 Co at 2.02 to 2.09 Å", "O10, O11 and O12": "2 H at 0.97 to 0.98 Å (107 to 109° apart)"}, "lowest_mixture_of_other_formulas": [{"formula": "H2O", "space_group": "R-3", "share_of_atoms": 0.632, "formation_energy_eV_per_atom": -1.085, "structure_is_from": "the Materials Project"}, {"formula": "CoCO3", "space_group": "R-3c", "share_of_atoms": 0.263, "formation_energy_eV_per_atom": -1.506, "structure_is_from": "the Materials Project"}, {"formula": "CO2", "space_group": "Pa-3", "share_of_atoms": 0.079, "formation_energy_eV_per_atom": -1.419, "structure_is_from": "the Materials Project"}, {"formula": "C", "share_of_atoms": 0.026}], "energy_above_that_mixture_meV_per_atom": 29}, "notes_on_the_results": {"notes": ["DFT reaches this structure both by itself and after a learned potential has taken the relaxation's first steps. No distortion of lower symmetry was looked for, except any that an order of spins or orbitals brings, so the crystal may be unstable against one.", "The strongest bonds, judged by their lengths, form chains and separate H₂O groups, and the shortest contact between those is H–O at 1.66 Å. Between atoms other than H it is O–O at 2.61 Å.", "The relaxed crystal is itself among the listed phases, one from the Materials Project, and the Materials Project or the COD lists a sample in its space group.", "Occupations of the d shells' natural orbitals, out of 1 for each spin, with U = 2.3 eV on Co: Co1, majority 1.00 × 4, 0.99 and minority 0.99 × 2, 0.12, 0.10, 0.03; Co2, majority 1.00 × 5 and minority 0.99 × 2, 0.12, 0.11, 0.03.", "The electrons with a U may settle in several states, and this is the lowest that a search found in this cell."]}, "run_times": {"relaxation_and_ground_state": ["The learned potential PET-OMat, first guess at the structure, which DFT may not use (57 atoms): 19 s on 4 vCPUs (Intel Xeon).", "r²SCAN+U+rVV10 single point, 13 runs (spin-polarised): from 3 s (57 atoms, 18 k-points, light settings) to 5 s (57 atoms, 24 k-points, light settings) on one H100 GPU, summing to 50 s.", "r²SCAN+U+rVV10 single point, 23 runs: from 5 s (57 atoms, 18 k-points, light settings) to 70 s (114 atoms, 24 k-points, spin-polarised, light settings) on 16 vCPUs, summing to 8.4 min.", "r²SCAN+U+rVV10 single point, 3 runs (57 atoms, 24 k-points, spin-polarised): from 36 s to 61 s (light settings) on 4 vCPUs, summing to 2.4 min.", "r²SCAN+U+rVV10 search for the lowest filling of the orbitals, 2 runs (57 atoms, 6 k-points, spin-polarised, light settings): 3.0 to 6.3 min each on 4 vCPUs.", "r²SCAN+U+rVV10 search for the lowest filling of the orbitals (114 atoms, 8 k-points, spin-polarised, light settings): 10 s on one H100 GPU.", "r²SCAN+U+rVV10 relaxation, 5 runs (spin-polarised): from 4 s (57 atoms, 18 k-points, 2 steps) to 9 s (57 atoms, 96 k-points, 2 steps) on one H100 GPU, summing to 37 s.", "r²SCAN+U+rVV10 relaxation, 5 runs (57 atoms, spin-polarised): from 19 s (24 k-points, 2 steps) to 87 s (96 k-points, 2 steps) on 16 vCPUs, summing to 3.9 min.", "r²SCAN+U+rVV10 single point with band energies, 2 runs (114 atoms, 48 k-points, spin-polarised): 1.8 min (bands at 53 k-points) and 2.4 min (bands at 76 k-points) on 16 vCPUs (AMD EPYC).", "Together these used 5.2 vCPU-hours and 98 s of an H100."]}}